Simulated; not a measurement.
{"formula": "C12H17OP", "space_group": "P2_1", "property": "effective masses", "method": {"name": "r²SCAN+rVV10 without spin–orbit coupling or phonons, as the bare bands' conductivity masses, averaged over each edge's carriers at 300 K", "program": "The DFT code and BoltzTraP2 26.3.1"}, "notes": ["A carrier's mass is the harmonic mean over directions.", "The distance to the next band is the least at one k-point, among the states within 0.1 eV of the edge.", "Values are capped at 50 mₑ. A heavier mass is only rough, and the interpolation's noise can make it far too light.", "Coordinates of k are in the reciprocal axes of the conventional cell.", "The remaining notes are on the crystal's structure and ground state.", "In a crystal of molecules, the gap in r²SCAN+rVV10 was typically 35 to 45% narrower than by G₀W₀ in our tests."], "structure": {"cell": {"a": 6.261, "b": 7.313, "c": 11.843, "beta": 100.49}, "sites": [["C", "2a", 0.0023, 0, 0.1368], ["C", "2a", 0.0489, 0.8759, 0.4263], ["C", "2a", 0.1394, 0.8791, 0.5425], ["C", "2a", 0.1521, 0.7805, 0.3491], ["C", "2a", 0.1525, 0.1492, 0.1953], ["C", "2a", 0.242, 0.5373, 0.8732], ["C", "2a", 0.2484, 0.2136, 0.8166], ["C", "2a", 0.3016, 0.0163, 0.8502], ["C", "2a", 0.3338, 0.7878, 0.5822], ["C", "2a", 0.3454, 0.6874, 0.3899], ["C", "2a", 0.3593, 0.3559, 0.9028], ["C", "2a", 0.4364, 0.6913, 0.5062], ["H", "2a", 0.0309, 0.9805, 0.0488], ["H", "2a", 0.0578, 0.9538, 0.6014], ["H", "2a", 0.1024, 0.4481, 0.6031], ["H", "2a", 0.1258, 0.1744, 0.2827], ["H", "2a", 0.1247, 0.2782, 0.1481], ["H", "2a", 0.2068, 0.9204, 0.7907], ["H", "2a", 0.2639, -0.0119, 0.9349], ["H", "2a", 0.2747, 0.5882, 0.7908], ["H", "2a", 0.2935, 0.6417, 0.9383], ["H", "2a", 0.2925, 0.2428, 0.7329], ["H", "2a", 0.3233, 0.1122, 0.2005], ["H", "2a", 0.342, 0.3147, 0.9897], ["H", "2a", 0.4062, 0.7923, 0.6726], ["H", "2a", 0.4209, 0.6103, 0.3295], ["H", "2a", 0.4746, -0.009, 0.8536], ["H", "2a", 0.4135, 0.1186, 0.4627], ["H", "2a", 0.533, 0.3615, 0.9013], ["P", "2a", 0.0409, 0.7679, 0.197], ["O", "2a", 0.1703, 0.6416, 0.1365]], "relaxed_in": "r²SCAN+rVV10", "starting_structure": "a measured one from the Crystallography Open Database"}, "values": {"electron_mass_mₑ": 7.3, "electron_masses_by_direction_mₑ": {"along a": 3.5, "along b": 8.6, "normal to the ab plane": "over 50"}, "electron_density_of_states_mass_mₑ": 6.7, "effective_density_of_conduction_states_at_300_K_per_cm3": 4.3e+20, "conduction_bottom_at": "zone-boundary point k = (0.5, 0, −0.5)", "distance_to_the_next_conduction_band_eV": 0.0, "hole_mass_mₑ": 4.0, "hole_masses_by_direction_mₑ": {"along b": 1.9, "along a": 4.7, "normal to the ab plane": "over 50"}, "hole_density_of_states_mass_mₑ": 7.1, "effective_density_of_valence_states_at_300_K_per_cm3": 4.7e+20, "valence_top_at": "zone-boundary point k = (0.5, 0.5, −0.5)", "distance_to_the_next_valence_band_eV": 0.0}, "ground_state": {"method": "r²SCAN+rVV10", "program": "dft", "energy_above_hull_meV_per_atom": 91, "magnetic_order": "none"}, "notes_on_the_results": {"notes": ["Electrons, whose edge lies at the zone-boundary point k = (0.5, 0, −0.5): 3.55 mₑ along a, 8.60 along b and 98 normal to the ab plane, with a harmonic mean of 7.35. Their density-of-states mass, with all bands and valleys, is 6.69 mₑ. At the edge's own wavevector, the next band lies 0.05 eV higher. Among the states within 0.1 eV of the edge, that vertical distance falls to zero.", "Holes, whose edge lies at the zone-boundary point k = (0.5, 0.5, −0.5): 1.86 mₑ along b, 4.65 along a and 570 normal to the ab plane, with a harmonic mean of 3.97. Their density-of-states mass, with all bands and valleys, is 7.09 mₑ. Two bands meet at the edge, to within 5 meV.", "The remaining notes are on the crystal's structure and ground state.", "Its volume ends 8% smaller than in the measured structure from which it began. The calculation leaves out thermal and zero-point expansion."], "on_the_method": {"known_error": "We have no test on crystals of molecules or on bands as narrow as its electrons' and holes', whose masses depend strongly on the functional, and whose real carriers often hop as small polarons."}}, "run_times": {"this_property": ["r²SCAN+rVV10 single point with band energies, 6 runs (62 atoms, 24 k-points): from 10 s (bands at 1 k-point) to 95 s (bands at 320 k-points) on 16 vCPUs (AMD EPYC), summing to 5.6 min.", "BoltzTraP2, band interpolation and Boltzmann transport (62 atoms, 8 bands, 397 irreducible k-points): 6 s on 4 vCPUs (AMD EPYC).", "Together these used 90 vCPU-minutes."]}}